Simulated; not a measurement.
{"formula": "InSe3", "space_group": "P1", "property": "relaxed structure and formation energy", "method": {"name": "r²SCAN+rVV10", "program": "dft", "known_error": "On layered crystals in our tests, it missed measured formation enthalpies by 0.08 eV per atom and volumes by 1.9% on average. Its competing phases and elements may have used one too. Put on one zero, their energies agreed within 0.13 meV per atom in nine of ten, but about one magnetic run in fifty ended in another state."}, "notes": ["A learned potential took the relaxation's first steps, and DFT finished it. No distortion of lower symmetry was looked for, except any that an order of spins or orbitals brings, so the crystal may be unstable against one.", "The hull is built from a list of measured and predicted phases of these elements, in the same method. Most of those were relaxed by a learned potential and then loosely by DFT, which in a few left the potential's cell as it was.", "A label such as In1 counts that element's sites, in the structure's order.", "The formation energy is relative to fcc In and trigonal Se.", "Our list of phases has no other structure of this formula, so none was compared."], "caution": "Some of these results are doubtful; see the notes after them.", "structure": {"cell": {"a": 4.08, "b": 6.962, "c": 8.953, "alpha": 69.69, "beta": 78.94, "gamma": 77.81}, "sites": [["In", "1a", 0, 0, 0], ["In", "1a", 0.4384, 0.7102, 0.3878], ["Se", "1a", 0.03, 0.6368, 0.2178], ["Se", "1a", 0.0359, 0.0206, 0.7051], ["Se", "1a", 0.2864, 0.4695, 0.6763], ["Se", "1a", 0.3289, 0.1021, 0.3473], ["Se", "1a", 0.3964, 0.2156, 0.0603], ["Se", "1a", 0.8138, 0.7211, 0.724]], "relaxed_in": "r²SCAN+rVV10", "before_relaxation": {"source": "a calculated one from the Alexandria database", "space_group": "P1", "cell": {"a": 4.168, "b": 7.294, "c": 9.169, "alpha": 69.75, "beta": 78.41, "gamma": 77.78}, "sites": [["In", "1a", 0, 0, 0], ["In", "1a", 0.4346, 0.7252, 0.3835], ["Se", "1a", 0.0313, 0.6503, 0.2177], ["Se", "1a", 0.0541, 0.031, 0.7046], ["Se", "1a", 0.2921, 0.5067, 0.6743], ["Se", "1a", 0.3301, 0.1041, 0.3416], ["Se", "1a", 0.3951, 0.2082, 0.0597], ["Se", "1a", 0.8206, 0.7499, 0.7154]]}}, "values": {"formation_energy_eV_per_atom": -0.359, "energy_above_hull_meV_per_atom": 63, "cohesive_energy_eV_per_atom": 3.05, "band_gap_eV": 0.9, "gap_is_direct": false, "least_direct_gap_eV": 0.98, "density_g_per_cm3": 5.05, "volume_Å3_per_atom": 28.9, "magnetic_order": "none", "dimensions_of_bonding": 2, "is_polar": true, "nearest_neighbours_Å": {"Se–Se": 2.39, "In–Se": 2.57}, "neighbours": {"In1 and In2": "4 Se at 2.57 to 2.69 Å [InSe₄ tetrahedron, angles 100 to 121°]", "Se1": "3 In (1 at 2.60, 1 at 2.65 and 1 at 2.69 Å)", "Se2, Se3 and Se4": "1 Se at 2.39 to 2.40 Å and 1 In at 2.57 to 2.59 Å (Se–Se–In 91 to 103°)", "Se5": "1 Se at 2.39 Å and 2 In at 2.66 Å", "Se6": "2 Se at 2.39 and 2.40 Å (107° apart)"}, "shortest_distances_of_other_pairs_Å": {"In–In": 3.91}, "lowest_mixture_of_other_formulas": [{"formula": "In2Se3", "space_group": "I4_1/amd", "share_of_atoms": 0.625, "formation_energy_eV_per_atom": -0.674, "structure_is_by_analogy": true}, {"formula": "Se", "share_of_atoms": 0.375}], "energy_above_that_mixture_meV_per_atom": 63}, "notes_on_the_results": {"notes": ["Through its 4 Se, each In shares corners with 4 In (In–Se–In 96 to 100°).", "The strongest bonds, judged by their lengths, form layers, and the shortest contact between those is Se–Se at 3.34 Å.", "No moments survive from a start with parallel spins.", "The band gap is indirect, from a point near k = (0.03, 0.41, −0.25) to a point near k = (−0.01, 0.01, 0.31). The least direct gap lies at a point near k = (0.02, 0, −0.31). Here k is in the reciprocal axes of the conventional cell.", "At its size, the gap in r²SCAN+rVV10 is typically 20 to 40% too narrow, by our tests, and can be under half the real one."]}, "run_times": {"relaxation_and_ground_state": ["r²SCAN+rVV10 single point (8 atoms, 48 k-points, spin-polarised): 33 s on 4 vCPUs (Intel Xeon Platinum 8375C).", "r²SCAN+rVV10 relaxation (8 atoms, 48 k-points, 11 steps): 93 s on 4 vCPUs (Intel Xeon Platinum 8488C).", "r²SCAN+rVV10 relaxation (8 atoms, 160 k-points, 5 steps): 4 s on one H100 GPU.", "r²SCAN+rVV10 single point with band energies, 3 runs (8 atoms, 48 k-points): from 14 s (bands at 47 k-points) to 20 s (bands at 153 k-points) on 4 vCPUs, summing to 50 s.", "Together these used 12 vCPU-minutes and 4 s of an H100."]}}